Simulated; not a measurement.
{"formula": "La3Pd2Si2N3", "space_group": "I4/mmm", "property": "plasma frequency and Fermi velocity", "method": {"name": "r²SCAN", "program": "The DFT code and BoltzTraP2 26.3.1", "known_error": "In our tests on 28 metals, its plasma frequencies missed the measured ones by 13% in the median and were mostly too high, most of all in the magnets Fe and FeSn, at 1.7 and 2.6 times the measured."}, "notes": ["BoltzTraP2 interpolated the bands from 302 irreducible k-points. The sums over the Fermi surface are at 300 K, without spin–orbit coupling. The plasma frequency is Drude's, unscreened. All electrons are taken to have one mean free path λ, which isn't calculated. Correlations that make electrons heavier are left out."], "structure": {"cell": {"a": 3.912, "c": 22.439}, "sites": [["La", "2a", 0, 0, 0], ["La", "4e", 0, 0, 0.3862], ["Pd", "4d", 0, 0.5, 0.25], ["Si", "4e", 0, 0, 0.1871], ["N", "2b", 0, 0, 0.5], ["N", "4e", 0, 0, 0.1097]], "relaxed_in": "r²SCAN", "starting_structure": "a calculated one from the Open Quantum Materials Database"}, "values": {"plasma_frequency_eV": 3.68, "rms_fermi_velocity_1e5_m_per_s": 4.74, "resistivity_times_mean_free_path_1e-16_ohm_m2": 18.2, "lowest_plasma_frequency_eV": 2.39, "highest_plasma_frequency_eV": 4.18, "resistivity_times_mean_free_path_along_best_axis_1e-16_ohm_m2": 14.2, "resistivity_times_mean_free_path_along_worst_axis_1e-16_ohm_m2": 41.5}, "ground_state": {"method": "r²SCAN", "program": "dft", "energy_above_hull_meV_per_atom": 4, "magnetic_order": "none"}, "notes_on_the_results": {"notes": ["The plasma frequency is 4.18 eV in the ab plane and 2.39 along c, with a root mean square of 3.68. On their own k-mesh, these sums have 0.40 states per eV and atom at the Fermi level.", "The resistivity times λ is 14.2 × 10⁻¹⁶ Ω m² in the ab plane and 41.5 along c, with a harmonic mean of 18.2."]}, "run_times": {"this_property": ["r²SCAN single point with band energies (10 atoms, 256 k-points, bands at 65 k-points): 20 s on 4 vCPUs (AMD EPYC).", "r²SCAN single point with band energies, 4 runs (10 atoms, 256 k-points): from 8 s (bands at 119 k-points) to 25 s (bands at 320 k-points) on 16 vCPUs (AMD EPYC), summing to 68 s.", "BoltzTraP2, band interpolation and Boltzmann transport, 3 runs (10 atoms, 4 bands): from 4 s (65 irreducible k-points) to 4 s (302 irreducible k-points) on 4 vCPUs (AMD EPYC), summing to 12 s.", "Together these used 20 vCPU-minutes."]}}